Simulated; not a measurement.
{"formula": "Ti4Zn2In3", "space_group": "C2/m", "property": "Bader charges", "method": {"name": "r²SCAN, with Bader's analysis of the density", "program": "our DFT code", "known_error": "In our tests on over 100 crystals, our DFT code's and VASP's mean charges of an element differed by 0.01 e in the median, and by about 0.3 e at most, in perchlorates, where our DFT code's match a calculation with all the electrons."}, "notes": ["Sites are numbered by element in the order of the structure's list, and are given only where an element's atoms differ by 0.05 e or more.", "A Bader charge is not an oxidation state: in a salt it's usually smaller, and in an alloy it also counts how the atoms share the space.", "Our own script averages the atoms' charges, and gives any maximum of the density on a bond between two like atoms of a non-metal or metalloid to those atoms.", "Electrons between the atoms, as in an electride, count as an atom's unless the density has a maximum there.", "The remaining notes are on the crystal's structure and ground state.", "r²SCAN can give a metal moments that are too large, or that the real one lacks, and can choose the wrong order."], "structure": {"cell": {"a": 9.555, "b": 4.02, "c": 8.894, "beta": 107.54}, "sites": [["Ti", "4i", 0.0195, 0, 0.6799], ["Ti", "4i", 0.3241, 0, 0.1123], ["Zn", "4i", 0.3486, 0, 0.7882], ["In", "2a", 0, 0, 0], ["In", "4i", 0.3269, 0, 0.441]], "relaxed_in": "r²SCAN", "starting_structure": "a calculated one from the Alexandria database"}, "values": {"mean_charges_e": {"Ti": 0.89, "Zn": -0.73, "In": -0.7}, "charges_of_unlike_sites_e": {"In1": -0.96, "In2": -0.56}, "mean_basin_volumes_Å3": {"Ti": 13.7, "Zn": 19.0, "In": 23.4}}, "ground_state": {"method": "r²SCAN", "program": "our DFT code", "energy_above_hull_meV_per_atom": 118, "magnetic_order": "antiferromagnetic"}, "run_times": {"this_property": ["Our DFT code, r²SCAN single point with Bader charges (18 atoms, 288 k-points, spin-polarised): 36 s on 16 vCPUs (AMD EPYC)."]}}